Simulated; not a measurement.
{"formula": "Sc5Pd2Bi", "space_group": "I4/mcm", "property": "optical response and colour of a metal", "method": {"name": "r²SCAN", "program": "dft", "known_error": "In our tests on 21 metals, its reflectance near 633 nm missed the measured one by 4 percentage points in the median, but by 19 to 28 in copper, TiN and AuAl₂, and in an earlier test by 38 in VN."}, "notes": ["The spectrum is that of independent particles, without local fields or spin–orbit coupling. The free electrons' damping isn't calculated, but taken as 0.1 eV. The transitions between bands are smeared by 0.1 eV, and their lifetimes, which would smooth peaks and dips, are left out.", "A reflectance is a flat surface's at normal incidence, and the colour is that of its mirror reflection in daylight. They and ε are means over polarisations. The film is free-standing and has that mean ε, and the sunlight is AM1.5G. The sphere is far smaller than the wavelength, and a value for a range is a mean over photon energy. The dip is the lowest clear local minimum from 390 to 750 nm, and its place is only rough.", "The lowest plasmon is taken as the first energy at which ε₁ rises through zero with an ε₂ under 2, or under 5 if that zero is sharp. The strongest peak of energy loss can lie far higher. Over 8 eV ε₁ often grazes zero, so the plasmon can be many eV wide, and another zero could have counted. Its energy hasn't been tested against measurement."], "structure": {"cell": {"a": 7.309, "c": 12.906}, "sites": [["Sc", "4c", 0, 0, 0], ["Sc", "16l", 0.1518, 0.6518, 0.1425], ["Pd", "8h", 0.3606, 0.8606, 0], ["Bi", "4a", 0, 0, 0.25]], "relaxed_in": "r²SCAN", "starting_structure": "a calculated one, made by putting other elements into a structure from the Materials Project or the Crystallography Open Database and relaxing it with the learned potential PET-OMat"}, "values": {"unscreened_plasma_energy_of_free_electrons_eV": 1.82, "least_unscreened_plasma_energy_over_polarisations_eV": 1.64, "polarisation_of_plasmon_and_onset": "along c", "lowest_plasmon_eV": 13.3, "interband_onset_eV": null, "reflectance_percent": {"450 nm": 40, "550 nm": 39, "633 nm": 48, "650 nm": 49}, "permittivity_at_633_nm": {"ε1": -1.7, "ε2": 11}, "dip_in_reflectance": {"wavelength_nm": 510, "reflectance_percent": 36}, "interband_ε2": {"0.5 eV": 84, "0.75 eV": 49, "1 eV": 37, "1.25 eV": 25, "1.5 eV": 20, "2 eV": 11, "3 eV": 12, "5 eV": 7.8}, "plasmonic_quality_−ε1/ε2_at_633_nm": 0.15, "colour_CIELAB": {"L*": 70, "a*": 8, "b*": 1, "C*": 8}, "sunlight_absorbed_by_an_opaque_piece_percent": 47, "daylight_through_a_10_nm_film_percent": 41, "width_of_hyperbolic_range_eV": 0.0, "absorption_of_a_small_sphere_in_water_um2_per_um3": {"400 to 700 nm": 18, "700 to 1350 nm": 6.8}, "mean_interband_ε2_from_800_to_2500_nm": 39}, "ground_state": {"method": "r²SCAN", "program": "dft", "energy_above_hull_meV_per_atom": 35, "magnetic_order": "none"}, "notes_on_the_results": {"notes": ["The free electrons' plasma energy is 1.82 eV (1.6 across c and 2.1 along c). The plasmon is given for light polarised along c, where the crystal conducts best. That polarisation's ε₁ first rises through zero at 1.22 eV, but with an ε₂ of 25 that is too damped to count as a plasmon. The lowest zero that is sharp, or has little loss, is the plasmon at 13.30 eV.", "Up to 8 eV, the mean ε₂ of the transitions between bands has a local peak of 14 at 3.5 eV. For light polarised along c, the ε₂ of the transitions between bands is already over 1 at 0.3 eV, the lowest energy that is looked at, so no onset is given. A clear window, in which it stays under 1 just above the plasmon, is looked for only where the plasmon lies under 5 eV.", "At 633 nm, by axis, ε is 0.03 + 11i across c and −5.3 + 12i along c. Depending on the polarisation, it reflects 44% across c and 56% along c, a contrast of 13 points by the unrounded values.", "Between 0.5 and 5 eV, a small sphere of it in water absorbs with its most prominent peak at 2.20 eV, where its cross-section for each volume is 20 μm² per μm³ and ε is −0.94 + 8.1i for the polarisation that absorbs most. By 5 eV that cross-section has risen further, to 65. The sphere's plasmon needs ε₁ near −3.5 and a small ε₂.", "From 4.01 eV to 4.57 eV, ε₁ is negative for one polarisation and positive for another, and that is the widest of several such stretches. But to count as hyperbolic it has to be larger in size than ε₂ in both, and no such range is 0.05 eV wide. Within that stretch it comes nearest at 4.20 eV, where ε is −1.8 + 12i across c and 1.1 + 9.1i along c."]}, "run_times": {"this_property": ["r²SCAN single point with independent-particle optics (16 atoms, 200 k-points, 100-point k-mesh for the optics, 276 bands, k·p interpolation between the k-points): 6.2 min on 4 vCPUs (Intel Xeon)."]}}